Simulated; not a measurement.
{"formula": "Na3Gd(CO3)3", "space_group": "Ama2", "property": "magnetocrystalline anisotropy and orbital moments", "method": {"name": "r²SCAN with spin–orbit coupling, in the projected form, by second variation, and then self-consistently, without the spins' canting", "program": "dft", "known_error": "On insulators of Gd and Eu in our tests, the results that passed our checks missed the measured anisotropy by up to 0.4 meV for each such atom. r²SCAN has no unique form for spins that can tilt. On 60 random magnets with small cells, in the DFT code but with older PAW data and coarser k-meshes, the spin–orbit part in its multicollinear form, which we trust less, differed from the projected form's by a median of 21%, and had the other sign for 6."}, "notes": ["These values belong to the calculated collinear order, which may well not be the real one, and another order would have others.", "A half-filled f shell has next to no orbital moment, so its own anisotropy is small. In our tests on gadolinium and on compounds of it and of europium, the results that passed our checks missed the measured anisotropy by up to 0.4 meV for each such atom in insulators, in r²SCAN, and by up to 1.8 in metals, in PBEsol.", "The anisotropy is for 0 K, and includes the dipolar energy. We haven't tested the orbital moments against measurements.", "The remaining notes are on the crystal's structure and ground state.", "The gap in r²SCAN is typically 20 to 30% too narrow, by our tests.", "r²SCAN can choose the wrong magnetic order, or give one to a crystal that really has none."], "caution": "Some of these results are doubtful; see the notes after them.", "structure": {"cell": {"a": 9.917, "b": 10.948, "c": 7.088}, "sites": [["Na", "4a", 0, 0, 0], ["Na", "4b", 0.25, 0.0181, 0.3167], ["Na", "4b", 0.25, 0.2955, 0.4301], ["Gd", "4b", 0.25, 0.2279, 0.9291], ["C", "4b", 0.25, 0.0122, 0.702], ["C", "8c", 0.0013, 0.2947, 0.7563], ["O", "4b", 0.25, 0.0097, 0.8864], ["O", "4b", 0.25, 0.1169, 0.6215], ["O", "4b", 0.25, 0.4128, 0.108], ["O", "8c", 0.0119, 0.1935, 0.8447], ["O", "8c", 0.1093, 0.3589, 0.7303], ["O", "8c", 0.1134, 0.1662, 0.1982]], "relaxed_in": "r²SCAN", "starting_structure": "a measured one from the Crystallography Open Database"}, "values": {"anisotropy_constant_MJ_per_m3": 0.055, "anisotropy_energy_meV_per_magnetic_atom": 0.066, "easy_axis": "c", "hard_axis": "b", "direction_is_clear_of_the_known_error": false, "spin_magnetisation_T": 0.42, "orbital_moments_μB": {"spins along c": {"Gd": 0.015}, "spins along a": {"Gd": 0.015}}}, "ground_state": {"method": "r²SCAN", "program": "dft", "energy_above_hull_meV_per_atom": 0, "magnetic_order": "ferromagnetic", "kind_of_order_is_decided_in_this_method": false}, "notes_on_the_results": {"notes": ["Spin–orbit coupling is added to the collinear state by second variation, and then self-consistently. In r²SCAN the spin moments within atomic spheres are Gd 6.89 μB. Without spin–orbit coupling, and on a rough k-mesh, the gap is about 4.4 eV. With the coupling, the narrowest in the self-consistent runs is 4.21 eV.", "The easiest direction comes out as c. Spins along a cost 0.066 meV per magnetic atom more, and along b, the hardest, 0.092. The barrier between the first two is K = 0.055 MJ/m³. K is less than semilocal functionals can miss by for half-filled f shells, so which direction is easier isn't settled.", "In meV per magnetic atom, the energy along a less that along c is made of +0.068 from spin–orbit coupling in second variation, +0.000 from making it self-consistent and −0.002 from the dipolar fields between the atoms (without a sample's shape). Half the change in each element's spin–orbit energy is Na +0.000, Gd +0.071, C +0.000, O −0.002. That splits what two elements cause together equally between them, and would add up to the first part if second order were exact.", "Orbital moments are means over a site's atoms, projected on orthogonalised (Löwdin) atomic orbitals, in second variation, and positive where parallel to the atom's spin.", "The anisotropy field 2|K|/M would be 0.328 T and the hardness 0.62, but no field, magnetic hardness or energy product is given as a value, since K's sign isn't settled.", "The dipolar part is summed over the spin density of the run without spin–orbit coupling. It leaves out each atom's field on itself, taking an atom to be all the points that lie nearest to it. With touching spheres as the atoms, it would be −0.003 meV per magnetic atom, in place of −0.002.", "In its projected form, r²SCAN sees the spin density only along the direction that is being tested, so a tilt of the spins away from that direction has no exchange field. Symmetry lets the spins cant when they lie along some of these directions. The projected form leaves out the energy of that canting, which can exceed the whole anisotropy, and reverse its sign. Second variation in the multicollinear form, which includes canting but can also give an ion a false anisotropy, above all one of spin ½, would make the whole energy along a less that along c +0.063 meV per magnetic atom, in place of +0.066.", "The finest k-mesh has 256 points, with a smearing of 0.05 eV. The directions are compared by their free energies at that smearing. The PAW data and the cutoff, of 594 eV, are the defaults of the DFT code.", "The remaining notes are on the crystal's structure and ground state.", "The magnetic order is undecided, since the lowest states are too close to rank with confidence.", "The gap depends on the order: in r²SCAN and on the same k-points, another state, with opposed spins and no net moment, has a gap that is 0.06 eV wider."]}, "run_times": {"this_property": ["r²SCAN single point (32 atoms, 32 k-points, spin-polarised): 31 s on 16 vCPUs (Intel Xeon).", "NumPy and SciPy, dipolar sum over the spin density: 21 s on 16 vCPUs (Intel Xeon).", "r²SCAN single point with force-theorem magnetic anisotropy, continued from the converged state, 2 runs (32 atoms, 32 k-points, spin-polarised): 65 s and 4.1 min (256-point k-mesh for the non-self-consistent bands) on 16 vCPUs (Intel Xeon).", "r²SCAN+SOC single point, 3 runs (32 atoms, 256 k-points, non-collinear): 7.0 to 8.8 min each on 16 vCPUs (Intel Xeon), summing to 23 min.", "r²SCAN single point with force-theorem magnetic anisotropy (32 atoms, 32 k-points, 256-point k-mesh for the non-self-consistent bands, spin-polarised): 5.6 min on 16 vCPUs (Intel Xeon).", "Together these used 9.3 vCPU-hours."]}}